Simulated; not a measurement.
{"fragment": "Mo((CH3)3CN)2(N(CH3)2)2", "formula": "MoC12H30N4", "covered_by": "Cl*, 8 in the cell, or 4.8 a nm²", "face": "tetragonal MoSi₂(112)", "about": "Part of a network of reactions for the thermal atomic layer deposition of MoSi2 on itself. The slab was cut from the crystal at rev-vdW-DF2's lattice (a = 3.215, c = 7.867 Å), and is 8.3 Å thick, with its lowest 57% of atoms held and Si outermost. In rev-vdW-DF2 it had the lowest surface energy of 19 endings of 9 low-index faces that aren't polar, each in its smallest cell, at chemical potentials midway between those of the film's equilibria with its two neighbouring solids. In rev-vdW-DF2's tests of this slab with Cl, CO and an adatom, a finer k-mesh than the energies' moved an energy of adsorption by up to 0.02 eV (1.8%), a wider cell (where the site was the same) by 0.03 eV (2.3%), and more held layers by 0.09 eV (7.4%), where the percentages are of those energies' mean size. Its outer atoms shift off their symmetric places, in patterns that lie within 0.02 eV a cell of one another. The film is taken to be this form of the crystal, though it may grow in another, or be amorphous.", "method": "Plane-wave PAW DFT in our DFT code. rev-vdW-DF2 made the structures and vibrations, from starts that learned potentials proposed, and r²SCAN+rVV10, optB88-vdW and RPBE are single points on those structures. optB88-vdW is close kin to rev-vdW-DF2, so their agreement shows little. RPBE has no dispersion, so it binds large fragments too weakly, to the slab and to each other. A star marks what is adsorbed. Energies are electronic, with no zero-point energy unless they say so. PET-MAD ran with D3 dispersion. The slab is Mo32Si80, with its lowest 64 atoms held, in a cell of 1.65 nm² by 30 Å, with a dipole correction. Its k-mesh is 2×2 shifted for structures and 2×2 shifted for energies, which are extrapolated from a Gaussian smearing of 0.2 eV. Each energy had a search for lower electronic states. rev-vdW-DF2's also tested for a magnet, and the other methods have spin only where it found one. In a bond or a structure the slab's atoms are marked (s) and the layer's (l), and z is from the slab's highest atom under the layer alone. Atoms count as bonded within 1.22 times the sum of their covalent radii plus 0.1 Å, and hollows of different stacking aren't told apart. Wavenumbers are with the slab held still, so by the reduced mass the stretch of a bond to one of its atoms is too low, by up to about half where that atom is much the lighter. The layer is held still too, so the stretch of a heavy atom's bond to one of its light atoms can be several times too low. The layer's copies are spectators, and whatever the equation names is added to them. Every structure has that same count, which stay whole on the slab but are arranged anew, and its energy is taken against the layer alone, as its own search arranged it, which needn't be the lowest way. What is added can squeeze the spectators into the rest of a small cell, which can cost more than on a wide face at this coverage. Only a metal atom that is added, bare or in a complex, may bond to spectators, and not if one of its ligands is their like. Any other bond to one counts as another species, and so as another step. Whether such a layer would form, or last at a process's temperature, isn't tested here.", "the_layer_alone_in_rev-vdW-DF2": {"copies_by_their_bonds": {"Cl to 1 Si": 8}}, "known_errors": ["Against 9 binding energies of H, O and small molecules on Ru, Rh and Ir, derived from measurements, the mean absolute error was 0.33 eV (29% of the mean size) in rev-vdW-DF2, 0.49 (43%) in r²SCAN+rVV10, 0.33 (29%) in optB88-vdW and 0.29 (25%) in RPBE. In rev-vdW-DF2, all of them were too strong. RPBE's error is mostly that of NH₃ and two alkanes, which it binds too weakly or not at all. In rev-vdW-DF2, 7 differences between them of over 0.2 eV (0.61 on average) were 25% off, and 100% had the right sign. So rev-vdW-DF2 missed our pass mark (0.2 eV and 25%, with differences under 50% off and 85% right in sign). Trends between faces are barely tested. No measured case had a halogen, a precursor or a large ligand, or was on Mo or a compound.", "In all 26 whole reactions that were checked against tabulated enthalpies (of metal halides, carbonyls and RuO₄), all four methods put the way from the gaseous precursor to the film too far uphill, by a mean 1.6 to 1.9 eV a molecule (47% to 57% of the mean size). Their spread doesn't show this error, and how it's shared among the steps is unknown.", "That check is of clean faces. Among spectators only two values were checked, water's binding among O on Ru and CO's barrier to burning among O on Rh (with 0.44 of a layer, against the measured 0.5), and the mean absolute error was 0.18 eV (20% of the mean size) in rev-vdW-DF2, 0.33 (37%) in r²SCAN+rVV10, 0.18 (21%) in optB88-vdW and 0.27 (30%) in RPBE. These are too few for a pass.", "A lower arrangement may exist. A fragment that is no step's reactant has seldom had such a start.", "Of 161 random states and tops on covered faces, a search twice as long from another seed found one lower by over 0.1 eV for 29 (18%), by 1.12 eV at most, and only a higher one for 25. It found one for 1 of the 2 that had none.", "In 14 random cases with no spin in the narrower cells, VASP's r²SCAN+rVV10 gave the saddles' heights over their two ends within 0.008 eV of this program's on average (1.0% of their mean size), and 0.04 eV at worst."], "search": "The learned potential PET-MAD relaxed 56 starts, and then 72 changes to the lowest. The starts brought the free molecule down onto the layer or into a hole in it, or took its poses from the clean face, so a lower form may lie behind a barrier. One more had DFT's state on the clean face, held while the spectators settled. Some were set aside, as it broke up (1 start). Another learned potential relaxed the lowest again. DFT relaxed 6 of the proposed structures.", "reaction": "Mo((CH3)3CN)2(N(CH3)2)2(g) → Mo((CH3)3CN)2(N(CH3)2)2*", "its_energy_eV": {"covered": {"rev-vdW-DF2": -1.63, "r²SCAN+rVV10": -2.29, "optB88-vdW": -1.87, "RPBE": 2.63, "range": "4.92 eV, 234% of their mean size (0.66 eV without RPBE)", "signs": "differ, but only by RPBE's"}, "clean": {"rev-vdW-DF2": -3.08, "r²SCAN+rVV10": -3.47, "optB88-vdW": -3.25, "RPBE": -0.06}}, "rise_from_the_clean_face_eV": {"rev-vdW-DF2": 1.45, "r²SCAN+rVV10": 1.18, "optB88-vdW": 1.38, "RPBE": 2.68, "range": "1.50 eV, 90% of their mean size (0.27 eV without RPBE)", "signs": "agree"}, "in_rev-vdW-DF2": {"bonded": "Mo to 1 Mo; N to 1 Si (×2)", "bonded_on_the_clean_face": "Mo to 1 Mo and 2 Si; N to 1 Si (×2)", "bonds_to_the_slab_Å": {"Mo1–Mo(s)": [3.44], "N34–Si(s)": [1.88], "N43–Si(s)": [1.87]}, "own_bonds_Å": {"C2–C6": 1.54, "C6–C7": 1.54, "C6–C11": 1.54, "Mo1–N15": 1.75, "C6–N15": 1.46, "C16–C20": 1.53, "C20–C21": 1.54, "C20–C25": 1.54, "Mo1–N29": 1.75, "C20–N29": 1.46, "Mo1–N34": 2.28, "C30–N34": 1.49, "N34–C35": 1.49, "Mo1–N43": 2.23, "C39–N43": 1.49, "N43–C44": 1.49}, "bader_charge_e": -0.29, "bader_charges_e": {"Mo1": 1.92, "C2": 0.02, "C6": 0.36, "C7": 0.03, "C11": 0.03, "N15": -0.96, "C16": 0.02, "C20": 0.36, "C21": 0.03, "C25": 0.03, "N29": -0.96, "C30": 0.28, "N34": -1.35, "C35": 0.28, "C39": 0.27, "N43": -1.35, "C44": 0.28}, "work_function_eV": {"the_layer_alone": 5.84, "with_it": 3.83}, "to_the_nearest_spectators_Å": ["H32–Cl(l) 2.43", "H40–Cl(l) 2.60", "H19–Cl(l) 2.71"], "structure_Å": "Mo1 0.00 0.00 2.22; C2 2.82 -2.00 4.48; H3 2.82 -2.77 3.70; H4 3.55 -1.23 4.21; H5 3.14 -2.46 5.43; C6 1.42 -1.41 4.66; C7 1.47 -0.25 5.67; H8 2.13 0.56 5.32; H9 1.87 -0.62 6.63; H10 0.47 0.18 5.85; C11 0.47 -2.50 5.20; H12 -0.56 -2.13 5.29; H13 0.49 -3.39 4.56; H14 0.82 -2.80 6.20; N15 0.92 -0.94 3.38; C16 -3.12 2.27 3.52; H17 -2.84 2.97 2.72; H18 -3.69 2.84 4.28; H19 -3.79 1.50 3.11; C20 -1.89 1.64 4.17; C21 -2.32 0.59 5.21; H22 -2.81 1.11 6.05; H23 -1.47 0.03 5.61; H24 -3.05 -0.11 4.79; C25 -1.05 2.73 4.87; H26 -0.79 3.53 4.17; H27 -1.66 3.16 5.68; H28 -0.14 2.31 5.32; N29 -1.09 1.03 3.11; C30 1.32 2.81 2.46; H31 0.34 3.13 2.10; H32 2.07 3.57 2.21; H33 1.28 2.69 3.55; N34 1.68 1.49 1.86; C35 2.97 1.03 2.44; H36 3.79 1.71 2.15; H37 3.21 0.02 2.09; H38 2.89 1.02 3.53; C39 -1.18 -2.94 2.28; H40 -0.13 -3.18 2.10; H41 -1.39 -2.96 3.36; H42 -1.83 -3.69 1.79; N43 -1.51 -1.58 1.76; C44 -2.90 -1.27 2.19; H45 -3.18 -0.27 1.86; H46 -3.60 -2.01 1.77; H47 -2.95 -1.33 3.29; Mo(s) 0.03 0.19 -1.22; Si(s) 1.76 1.53 -0.02; Si(s) -1.44 -1.66 -0.11; Cl(l) 4.17 4.11 1.11; Cl(l) 1.82 -4.89 2.13; Cl(l) -5.78 0.98 1.35"}, "notes": ["Mo((CH3)3CN)2(N(CH3)2)2* is bound differently on the clean face (Mo to 1 Mo and 2 Si; N to 1 Si (×2)), so the two faces' values are of unlike states."], "doubts": ["Some of these results are doubtful; see the notes after them."], "notes_on_the_results": {"doubts": ["Mo((CH3)3CN)2(N(CH3)2)2*, with the layer, moves an atom of the slab by about 0.93 Å, so it doesn't simply lie on the face as that was cut."]}, "run_times": ["a search for a fragment's layers with the learned potential PET-MAD (136 atoms): 4,446 s on 16 vCPUs (AMD EPYC).", "anneals by molecular dynamics, and relaxations with a learned potential, and not DFT (120 atoms): 93 s on one shared H100.", "relaxations with a learned potential, and not DFT, 2 runs (120 to 167 atoms): 1 s each on one shared H100.", "rev-vdW-DF2 relaxation of a slab in our DFT code, 11 runs (120 to 167 atoms): 126 to 1,805 s each on 16 vCPUs (AMD EPYC, Intel Xeon).", "rev-vdW-DF2 single point on a slab in our DFT code, with a search for lower electronic states, 8 runs (120 to 167 atoms): 68 to 671 s each on 16 vCPUs (AMD EPYC, Intel Xeon).", "a search for a fragment's poses with the learned potential PET-MAD (159 atoms): 3,012 s on 16 vCPUs (AMD EPYC).", "a search for a fragment's poses among spectators with the learned potential PET-MAD (167 atoms): 3,442 s on 16 vCPUs (Intel Xeon).", "a search for spectators' places around a held fragment with the learned potential PET-MAD (167 atoms): 194 s on 16 vCPUs (Intel Xeon).", "r²SCAN+rVV10 single point on a slab in our DFT code, with a search for lower electronic states, 4 runs (120 to 167 atoms): 118 to 172 s each on 16 vCPUs (AMD EPYC, Intel Xeon).", "optB88-vdW single point on a slab in our DFT code, with a search for lower electronic states, 4 runs (120 to 167 atoms): 47 to 144 s each on 16 vCPUs (AMD EPYC, Intel Xeon).", "RPBE single point on a slab in our DFT code, with a search for lower electronic states, 4 runs (120 to 167 atoms): 32 to 50 s each on 16 vCPUs (AMD EPYC, Intel Xeon).", "rev-vdW-DF2 force constants of an adsorbate by finite differences in our DFT code, 8 runs (167 atoms): 938 to 2,157 s each on 16 vCPUs (AMD EPYC, Intel Xeon).", "rev-vdW-DF2 relaxation with a molecule's height held in our DFT code, with the learned potential PET-MAD choosing the steps (167 atoms): 696 s on 16 vCPUs (Intel Xeon)."]}